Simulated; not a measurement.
{"formula": "Co(H2SeO3)2Cl2·2H2O", "space_group": "P2_1/c", "property": "Bader charges", "method": {"name": "r²SCAN+U+rVV10 (U = 2.3 eV on Co), with Bader's analysis of the density", "program": "our DFT code", "known_error": "In our tests on over 100 crystals, our DFT code's and VASP's mean charges of an element differed by 0.01 e in the median, and by about 0.3 e at most, in perchlorates, where our DFT code's match a calculation with all the electrons."}, "notes": ["Sites are numbered by element in the order of the structure's list, and are given only where an element's atoms differ by 0.05 e or more.", "A Bader charge is not an oxidation state: in a salt it's usually smaller, and in an alloy it also counts how the atoms share the space.", "Our own script averages the atoms' charges, and gives any maximum of the density on a bond between two like atoms of a non-metal or metalloid to those atoms.", "The remaining notes are on the crystal's structure and ground state.", "In our tests on oxides, the gap in r²SCAN with a U missed measured ones by 0.5 eV on average, and was about as often too wide as too narrow.", "r²SCAN+U+rVV10 can choose the wrong magnetic order, or give one to a crystal that really has none."], "values": {"mean_charges_e": {"Co": 1.42, "H": 0.64, "Se": 2.09, "Cl": -0.7, "O": -1.17}, "charges_of_unlike_sites_e": {"O1": -1.14, "O2": -1.15, "O3": -1.24, "O4": -1.13}, "mean_basin_volumes_Å3": {"Co": 9.4, "H": 1.7, "Se": 14.8, "Cl": 29.3, "O": 15.0}}, "structure": {"cell": {"a": 5.088, "b": 14.396, "c": 6.338, "beta": 93.11}, "sites": [["Co", "2a", 0, 0, 0], ["H", "4e", 0.0888, 0.1915, 0.1973], ["H", "4e", 0.2406, 0.5631, 0.1602], ["H", "4e", 0.2797, 0.7375, 0.6815], ["H", "4e", 0.4272, 0.5856, 0.3593], ["Se", "4e", 0.3039, 0.1722, 0.7755], ["Cl", "4e", 0.2338, 0.5554, 0.8184], ["O", "4e", 0.0574, 0.2407, 0.3017], ["O", "4e", 0.2465, 0.1177, 0.0017], ["O", "4e", 0.2442, 0.5741, 0.3124], ["O", "4e", 0.4536, 0.749, 0.6242]], "relaxed_in": "r²SCAN+U+rVV10 (U = 2.3 eV on Co)", "starting_structure": "a calculated one from the Materials Project"}, "ground_state": {"method": "r²SCAN+U+rVV10", "program": "our DFT code", "energy_above_hull_meV_per_atom": 0, "magnetic_order": "antiferromagnetic"}, "run_times": {"this_property": ["Our DFT code, r²SCAN+U+rVV10 single point with Bader charges (84 atoms, 48 k-points, spin-polarised): 8.8 min on 16 vCPUs (Intel Xeon)."]}}